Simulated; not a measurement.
{"formula": "Tl2U2S5", "space_group": "Cmce", "property": "electric field gradients and quadrupole couplings", "method": {"name": "r²SCAN+rVV10", "program": "dft", "known_error": "In our tests on 74 crystals, none a known magnet or with a U, 83 quadrupole couplings lay typically 10% from the measured ones, but small ones can be far off, and in four salts with nearly degenerate d orbitals Fe's Mössbauer splittings were mostly 1.6 to 3 times too large."}, "notes": ["The gradients are for atoms at rest. Vzz is the tensor's principal value of largest size. A coupling is the size of eQVzz/h, for the isotope's tabulated quadrupole moment Q (Stone, IAEA, INDC(NDS)-0833, 2021). A site's number counts its element's sites in the structure's order.", "Spin–orbit coupling is left out, which can move the gradients at and beside Tl and U. In our tests it moved some heavy elements' by next to nothing, and Bi's in Bi₂Se₃ by over half.", "We haven't compared a gradient at Tl with measurement, so the known error doesn't cover it.", "The remaining notes are on the crystal's structure and ground state.", "A partly filled 5f shell has several states in r²SCAN, and a calculation can end in one that is up to 0.1 eV per atom above the lowest, with another gap and another ranking of the magnetic orders.", "The ground state's moments on uranium are the spins alone, without the orbital moments that spin–orbit coupling brings. The real moments on uranium, and their order, may be quite different, or they may vanish.", "r²SCAN puts the filled 5f levels of uranium too high and the empty ones too low, so the real gap may be much wider than r²SCAN's.", "With spin–orbit coupling a gap in r²SCAN+rVV10 is usually too narrow, so it needn't be nearer the real one than the gap without.", "r²SCAN+rVV10 can choose the wrong magnetic order, or give one to a crystal that really has none."], "caution": "Some of these results are doubtful; see the notes after them.", "structure": {"cell": {"a": 15.455, "b": 7.621, "c": 7.622}, "sites": [["Tl", "8d", 0.203, 0, 0], ["U", "8f", 0, 0.1622, 0.3377], ["S", "4a", 0, 0, 0], ["S", "16g", 0.1107, 0.1455, 0.6452]], "relaxed_in": "r²SCAN+rVV10", "starting_structure": "a calculated one from the Alexandria database"}, "values": {"sites": {"Tl": {"Vzz_1e21_V_per_m2": -8.73, "asymmetry": 0.58}, "U": {"Vzz_1e21_V_per_m2": null}, "S1": {"Vzz_1e21_V_per_m2": -1.75, "asymmetry": 0.01, "Vzz_axis": "along a (towards a neighbouring Tl)", "isotope": "33S", "quadrupole_coupling_size_MHz": 2.94, "highest_NQR_line_MHz": 1.47}, "S2": {"Vzz_1e21_V_per_m2": 3.12, "asymmetry": 0.9, "Vzz_axis": "at 82° to its shortest bond (to U)", "isotope": "33S", "quadrupole_coupling_size_MHz": 5.24, "highest_NQR_line_MHz": 2.95}}}, "ground_state": {"method": "r²SCAN+rVV10", "program": "dft", "energy_above_hull_meV_per_atom": 18, "magnetic_order": "antiferromagnetic"}, "notes_on_the_results": {"notes": ["In 10²¹ V/m², Vzz comes out as +13.3 (asymmetry 0.19) at U. That isn't given as a value, since the f shell may be partly filled, and this calculation can't be relied on for which of its orbitals are filled.", "By Löwdin's projections, S1's p orbital along the axis of Vzz holds 1.56 electrons, and the two across it 1.48 each on average; S2's p orbital along the axis of Vzz holds 1.47 electrons, and the two across it 1.52 each on average. These counts move charge from anions to cations, so they compare only between sites with like neighbours, and to about 0.03 electron. In our tests an imbalance of under 0.2 electron followed the gradient poorly.", "The gradients are those of the magnetic state, whose order, uneven filling of the orbitals or slight distortion can give a site a gradient or an asymmetry that the structure's symmetry forbids. Where it makes a site's atoms differ, the largest is given. Vzz runs from −1.75 to −1.54 at S1. An NQR line leaves out the hyperfine field of that order, which would split it.", "Where the asymmetry is near 1, Vzz's sign and axis say little.", "The remaining notes are on the crystal's structure and ground state.", "The ground state's band edges weren't searched for again with spin–orbit coupling, so its gap with that may be too wide."]}, "run_times": {"this_property": ["r²SCAN+rVV10 single point with electric field gradients, with its SCF unconverged (36 atoms, 60 k-points, spin-polarised): 7.5 min on 16 vCPUs (AMD EPYC).", "r²SCAN+rVV10 single point with electric field gradients (36 atoms, 60 k-points, spin-polarised): 12 min on 32 vCPUs (AMD EPYC).", "r²SCAN+rVV10 single point (36 atoms, 60 k-points, spin-polarised): 24 min on 16 vCPUs (AMD EPYC).", "Together these used 15 vCPU-hours."]}}